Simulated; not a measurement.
{"formula": "Ca2MgFe(CO3)4", "space_group": "P-1", "property": "electronic permittivity and Born charges", "method": {"name": "HSE06 perturbation theory, with the ions held, on the structure from r²SCAN+U (U = 2.5 eV on Fe), in its magnetic order", "program": "dft", "known_error": "In our tests of HSE06 on 15 magnetic insulators, beside four in which it gave no value or didn't finish, the electronic permittivity was typically 6% from the measured one, and no crystal's mean error was much over 10%, except in two compounds of Eu, whose values were 20 and 51% too high."}, "notes": ["The indices and the reflectance, at normal incidence, hold well below the gap and above the vibrations, and the polarisability is by Clausius and Mossotti's relation. A single permittivity is a mean over directions, and the single index and the reflectance follow from the mean electronic permittivity. The principal indices are listed lowest first, and the birefringence is their spread.", "Tensors have x along a and y in the plane of a and b, and a Born tensor is that of the atom at its site's listed position, with a row for each direction of the field. An element's sites are numbered in the structure's order.", "The structure's stability wasn't tested in HSE06.", "The remaining notes are on the crystal's structure and ground state.", "In our tests on oxides, the gap in r²SCAN with a U missed measured ones by 0.5 eV on average, and was about as often too wide as too narrow.", "r²SCAN+U can choose the wrong magnetic order, or give one to a crystal that really has none."], "caution": "The crystal's structure or ground state is in some doubt; see the notes after the results.", "values": {"electronic_permittivity": 2.71, "refractive_index": 1.65, "principal_refractive_indices": [1.524, 1.704, 1.708], "birefringence": 0.184, "reflectance_below_the_gap": 0.06, "electronic_polarisability_Å3_per_formula_unit": 18.8, "electronic_permittivity_tensor": [[2.91, 0, 0], [0, 2.45, 0.24], [0, 0.24, 2.78]], "born_charges_e": [{"site": "Ca1", "mean": 2.44, "tensor": [[2.5, 0.07, 0.13], [-0.07, 2.51, -0.01], [-0.17, 0, 2.32]]}, {"site": "Ca2", "mean": 2.49, "tensor": [[2.43, 0.1, 0.19], [-0.11, 2.44, -0.01], [-0.16, -0.03, 2.6]]}, {"site": "Mg", "mean": 2.3, "tensor": [[2.38, -0.13, -0.22], [0.13, 2.12, 0.16], [0.24, 0.14, 2.39]]}, {"site": "Fe", "mean": 2.37, "tensor": [[2.47, -0.12, -0.15], [0.08, 2.32, 0.17], [0.27, 0.18, 2.32]]}, {"site": "C1", "mean": 2.33, "tensor": [[3.41, 0.05, 0.14], [0.02, 1.01, 1.08], [-0.04, 1.22, 2.58]]}, {"site": "C2", "mean": 2.29, "tensor": [[3.11, 0, -0.03], [-0.07, 1.03, 1.23], [-0.03, 1.09, 2.73]]}, {"site": "O1", "mean": -1.57, "tensor": [[-1.53, 0.1, 0.54], [0.09, -1.2, -0.57], [0.56, -0.61, -1.98]]}, {"site": "O2", "mean": -1.58, "tensor": [[-1.77, -0.14, -0.74], [-0.12, -1.24, -0.5], [-0.65, -0.58, -1.72]]}, {"site": "O3", "mean": -1.53, "tensor": [[-2.45, 0.11, 0.07], [0.1, -0.85, -0.08], [0.09, -0.04, -1.3]]}, {"site": "O4", "mean": -1.59, "tensor": [[-2.63, 0.07, 0.1], [0.07, -0.81, 0], [0.11, 0.02, -1.33]]}, {"site": "O5", "mean": -1.57, "tensor": [[-1.61, -0.16, -0.56], [-0.19, -1.26, -0.61], [-0.61, -0.59, -1.82]]}, {"site": "O6", "mean": -1.58, "tensor": [[-1.41, 0.02, 0.51], [0.1, -1.36, -0.71], [0.48, -0.67, -1.96]]}]}, "structure": {"cell": {"a": 4.834, "b": 6.027, "c": 7.738, "alpha": 106.51, "beta": 90.07, "gamma": 90.61}, "sites": [["Ca", "1a", 0, 0, 0], ["Ca", "1h", 0.5, 0.5, 0.5], ["Mg", "1b", 0, 0, 0.5], ["Fe", "1e", 0.5, 0.5, 0], ["C", "2i", 0.0019, 0.4863, 0.755], ["C", "2i", 0.5004, 0.0125, 0.7413], ["O", "2i", 0.1137, 0.3449, 0.6172], ["O", "2i", 0.1543, 0.6169, 0.8805], ["O", "2i", 0.2355, 0.0032, 0.2737], ["O", "2i", 0.2624, 0.4963, 0.2351], ["O", "2i", 0.342, 0.8876, 0.6172], ["O", "2i", 0.3928, 0.1472, 0.8848]], "relaxed_in": "r²SCAN+U (U = 2.5 eV on Fe)", "starting_structure": "a calculated one from the Materials Project"}, "ground_state": {"method": "r²SCAN+U", "program": "dft", "energy_above_hull_meV_per_atom": 1, "magnetic_order": "ferromagnetic", "kind_of_order_is_decided_in_this_method": false}, "notes_on_the_results": {"notes": ["The remaining notes are on the crystal's structure and ground state.", "The magnetic order is undecided, since the lowest states are too close to rank with confidence.", "The gap depends on the order: in r²SCAN+U and on the same k-points, another state, with opposed spins and no net moment, has a gap that is 0.09 eV wider."]}, "run_times": {"this_property": ["HSE06 single point (20 atoms, 18 k-points, spin-polarised): 5.4 min on 16 vCPUs (AMD EPYC).", "HSE06 DFPT permittivity and Born charges with their ground state (20 atoms, 18 k-points, further k-points of its own for the field's response, spin-polarised): 6.0 min on 16 vCPUs (AMD EPYC).", "Together these used 3.0 vCPU-hours."]}}